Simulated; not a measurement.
{"formula": "Hf3Ni20B6", "space_group": "Fm-3m", "property": "Raman spectrum", "method": {"name": "harmonic modes at Γ, from force constants by perturbation theory in r²SCAN", "program": "The DFT code, with our own scripts for the modes and their symmetries", "known_error": "In our tests on 8 metals, half of 23 measured Raman lines were met within 2.1%, but three were 13 to 15% off."}, "notes": ["Only a few kinds of bond are examined in naming a mode's motion, so it may also stretch others.", "The lines' areas aren't calculated.", "The k-points can move a metal's low modes far: in our tests a denser mesh raised one by half in one metal, and made a large imaginary one real in another.", "The values leave out spin–orbit coupling."], "caution": "Some of these results are doubtful; see the notes after them.", "structure": {"cell": {"a": 10.573}, "sites": [["Hf", "4a", 0, 0, 0], ["Hf", "8c", 0.25, 0.25, 0.25], ["Ni", "32f", 0.386, 0.386, 0.386], ["Ni", "48h", 0, 0.1724, 0.1724], ["B", "24e", 0.2671, 0, 0]], "relaxed_in": "r²SCAN", "starting_structure": "a calculated one from the Materials Project"}, "values": {"lines_allowed_by_symmetry": 13, "strongest_line_cm-1": null, "strongest_line_percent_of_area": null, "strongest_line_efficiency_1e-9_per_cm_per_sr": null, "total_efficiency_1e-9_per_cm_per_sr": null, "lines": [{"frequency_cm-1": 96, "symmetry": "T2g", "kinetic_energy_and_motion": "Hf 78%, Ni 21%"}, {"frequency_cm-1": 177, "symmetry": "T2g", "kinetic_energy_and_motion": "Ni 98%"}, {"frequency_cm-1": 183, "symmetry": "Eg", "kinetic_energy_and_motion": "Ni 93%"}, {"frequency_cm-1": 200, "symmetry": "T2g", "kinetic_energy_and_motion": "Ni 83%, Hf 16%"}, {"frequency_cm-1": 274, "symmetry": "T2g", "kinetic_energy_and_motion": "Ni 95%"}, {"frequency_cm-1": 283, "symmetry": "A1g", "kinetic_energy_and_motion": "Ni 99%"}, {"frequency_cm-1": 293, "symmetry": "Eg", "kinetic_energy_and_motion": "Ni 99%"}, {"frequency_cm-1": 298, "symmetry": "T2g", "kinetic_energy_and_motion": "Ni 99%"}, {"frequency_cm-1": 301, "symmetry": "Eg", "kinetic_energy_and_motion": "Ni 96%"}, {"frequency_cm-1": 324, "symmetry": "A1g", "kinetic_energy_and_motion": "Ni 99%"}, {"frequency_cm-1": 456, "symmetry": "Eg", "kinetic_energy_and_motion": "B 89%; stretches Ni–B"}, {"frequency_cm-1": 491, "symmetry": "A1g", "kinetic_energy_and_motion": "B 98%; stretches Ni–B"}, {"frequency_cm-1": 534, "symmetry": "T2g", "kinetic_energy_and_motion": "B 97%; stretches Ni–B"}], "optical_modes_by_where_symmetry_allows_them": {"Raman": "3A1g + 4Eg + 6T2g", "infrared": "8T1u", "neither Raman nor infrared": "A2g + 2A2u + 2Eu + 4T1g + 4T2u"}}, "ground_state": {"method": "r²SCAN", "program": "dft", "energy_above_hull_meV_per_atom": 0, "magnetic_order": "none"}, "notes_on_the_results": {"notes": ["In r²SCAN the crystal has no gap, so any laser would be in resonance.", "A separate calculation of its harmonic spectrum, by frozen waves, found no imaginary mode at its own wavevectors."]}, "run_times": {"this_property": ["r²SCAN DFPT Γ-point phonons with their ground state (29 atoms, 7×7×7 k-mesh): 1.8 h on 32 vCPUs (AMD EPYC)."]}}